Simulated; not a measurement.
{"formula": "Sc2Al", "space_group": "P6_3/mmc", "property": "relaxed structure and ground state", "method": {"name": "revPBE", "program": "dft", "in_general": "The crystal is relaxed with density functional theory in a plane-wave PAW code, using revPBE, a GGA functional, with spin. DFT starts from a learned potential's guess (PET-MAD or PET-OMat) where that lies near the starting structure, and from the starting structure too where the guess goes far. A few collinear magnetic orders are tried wherever a moment survives, and the relaxation keeps the starting symmetry unless such an order lowers it. All this is at 0 K, for perfectly ordered crystals, without zero-point energy, spin–orbit coupling, a Hubbard U or long-range dispersion forces."}, "values": {"volume_Å3_per_atom": 21.81, "density_g_per_cm3": 2.97, "formation_energy_eV_per_atom": -0.345, "band_gap_eV": 0.0, "magnetic_order": "none"}, "structure": {"cell": {"a": 4.932, "c": 6.212}, "sites": [["Sc", "2a", 0, 0, 0], ["Sc", "2c", "1/3", "2/3", 0.25], ["Al", "2d", "1/3", "2/3", 0.75]], "relaxed_in": "revPBE", "starting_structure": "a calculated one from the Materials Project", "before_relaxation": {"space_group": "P6_3/mmc", "cell": {"a": 4.893, "c": 6.161}, "sites": [["Sc", "2a", 0, 0, 0], ["Sc", "2c", "1/3", "2/3", 0.25], ["Al", "2d", "1/3", "2/3", 0.75]]}}, "notes_on_the_results": {"notes": ["Relaxed Sc₂Al: space group P6_3/mmc, 6 atoms in the primitive cell, 21.81 Å³ per atom, 2.97 g/cm³", "Neighbours: Sc1 has 8 Sc (2 at 3.11 and 6 at 3.24 Å) and 6 Al at 3.24 Å. Sc2 has 5 Al (3 at 2.85 and 2 at 3.11 Å) and 6 Sc at 3.24 Å. Al has 11 Sc (3 at 2.85, 2 at 3.11 and 6 at 3.24 Å).", "Formation energy: −0.345 eV per atom, from hcp Sc (space group P6_3/mmc, ferromagnetic in revPBE, unlike the real metal) and fcc Al (space group Fm-3m).", "Magnetism: no moments. No lower state came from starting with parallel or opposed spins. The first, coarse run had moments, which died in the relaxation.", "Band gap (revPBE): none, so it is a metal. The density of states at the Fermi level, averaged over about 0.1 eV, is 1.35 per eV per atom."]}, "run_times": {"this_calculation": ["revPBE single point, 17 runs: from 3 s (6 atoms, 294 k-points, light settings) to 17 s (12 atoms, 147 k-points, spin-polarised, light settings) on 4 vCPUs (AMD EPYC), summing to 2.3 min.", "revPBE relaxation, 2 runs (6 atoms, 384 k-points, spin-polarised, 5 steps): 15 to 16 s each on 4 vCPUs (AMD EPYC).", "revPBE single point with band energies (6 atoms, 448 k-points, bands at 150 k-points): 15 s on 4 vCPUs (AMD EPYC).", "Together these used 12 vCPU-minutes."]}}